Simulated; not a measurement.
{"formula": "BaCd2P2", "space_group": "P-3m1", "property": "spin–orbit splittings at the band edges", "method": {"name": "r²SCAN with spin–orbit coupling", "program": "dft", "known_error": "In our tests on 11 semiconductors with no atom heavier than tellurium, r²SCAN's split-off energies were typically 5% under the measured ones (in Carrier and Wei, arXiv:cond-mat/0403409), while its gaps are usually too narrow, and its spin splittings have had only one test against measurement (Sakano et al., arXiv:1205.3005)."}, "notes": ["The bands, and so the gap, were made self-consistent with spin–orbit coupling, with no atom moved.", "The crystal has an inversion, which with time reversal keeps every level twofold, so no band's spins are split.", "The remaining notes are on the crystal's structure and ground state.", "The gap in r²SCAN+rVV10 is typically 20 to 30% too narrow, by our tests."], "values": {"r²SCAN_gap_without_the_coupling_eV": 1.16, "r²SCAN_gap_with_the_coupling_eV": 1.14, "valence_top_at": "Γ", "conduction_bottom_at": "A", "valence_split_off_energy_eV": 0.066, "valence_spin_splitting_meV": 0, "valence_spin_splitting_coefficient_α_eV_Å": 0, "conduction_spin_splitting_meV": 0, "conduction_spin_splitting_coefficient_α_eV_Å": 0}, "measured": ["The measured band gap is 1.51 eV, extrapolated with Varshni's formula, for 0 K, by photoluminescence, taken here to be of the form with space group P-3m1 (Kassa et al., arXiv:2506.20829, 2025).", "A measured gap includes the effects of vibrations and of spin–orbit coupling, which usually narrow it, and an optical one is lower again by the exciton's binding. Where the gap is indirect, a value that isn't said to be direct or indirect may be the lowest direct gap.", "Measured: band gap 1.46 eV (powder, photoluminescence)."], "structure": {"cell": {"a": 4.401, "c": 7.554}, "sites": [["Ba", "1a", 0, 0, 0], ["Cd", "2d", "1/3", "2/3", 0.3696], ["P", "2d", "1/3", "2/3", 0.7335]], "relaxed_in": "r²SCAN+rVV10", "starting_structure": "a calculated one from the Materials Project"}, "ground_state": {"method": "r²SCAN+rVV10", "program": "dft", "energy_above_hull_meV_per_atom": 0, "magnetic_order": "none"}, "notes_on_the_results": {"notes": ["Without the coupling, the valence edge at Γ has three levels within 117 meV. With it, the second pair of levels there lies 36 meV lower than the first, and the third 148 meV lower. That fits one threefold level which the crystal field has split, with a split-off energy of 66 meV, though the levels' orbitals weren't examined.", "Without the coupling, the conduction edge isn't a threefold level that lies clear of the other bands, so it gets no split-off energy."]}, "run_times": {"this_property": ["r²SCAN single point, 2 runs (5 atoms): 5 s (75 k-points) and 7 s (375 k-points) on 4 vCPUs (AMD EPYC).", "r²SCAN single point with band energies, 4 runs (5 atoms, 75 k-points): from 4 s (bands at 20 k-points) to 7 s (bands at 69 k-points) on 4 vCPUs (AMD EPYC), summing to 21 s.", "r²SCAN+SOC single point with band energies (5 atoms, 75 k-points, with a search for the band edges over many further k-points): 5 s on 16 vCPUs (AMD EPYC).", "Together these used 3.5 vCPU-minutes."]}}